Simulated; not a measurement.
{"formula": "C8H4Cu3N7", "space_group": "C2/c", "property": "spin–orbit splittings at the band edges", "method": {"name": "r²SCAN with spin–orbit coupling", "program": "dft", "known_error": "In our tests on 11 semiconductors with no atom heavier than tellurium, r²SCAN's split-off energies were typically 5% under the measured ones (in Carrier and Wei, arXiv:cond-mat/0403409), while its gaps are usually too narrow, and its spin splittings have had only one test against measurement (Sakano et al., arXiv:1205.3005)."}, "notes": ["The bands, and so the gap, were made self-consistent with spin–orbit coupling, with no atom moved.", "The crystal has an inversion, which with time reversal keeps every level twofold, so no band's spins are split.", "Coordinates of k are in the reciprocal axes of the conventional cell.", "The remaining notes are on the crystal's structure and ground state.", "The gap in r²SCAN+rVV10 is typically 20 to 30% too narrow, by our tests."], "caution": "The crystal's structure or ground state is in some doubt; see the notes after the results.", "values": {"r²SCAN_gap_without_the_coupling_eV": 1.89, "r²SCAN_gap_with_the_coupling_eV": 1.88, "valence_top_at": "near k = (0.25, 0, −0.46)", "conduction_bottom_at": "near k = (0.5, 0, −0.17)", "valence_spin_splitting_meV": 0, "valence_spin_splitting_coefficient_α_eV_Å": 0, "conduction_spin_splitting_meV": 0, "conduction_spin_splitting_coefficient_α_eV_Å": 0}, "structure": {"cell": {"a": 12.019, "b": 11.785, "c": 8.58, "beta": 128.43}, "sites": [["Cu", "4e", 0, 0.0535, 0.25], ["Cu", "8f", 0.1824, 0.0973, 0.9064], ["C", "4e", 0, 0.4594, 0.25], ["C", "4e", 0, 0.5831, 0.25], ["C", "8f", 0.0729, 0.2814, 0.4211], ["C", "8f", 0.0759, 0.3986, 0.4276], ["C", "8f", 0.1495, 0.0145, 0.5367], ["N", "4e", 0, 0.2225, 0.25], ["N", "8f", 0.0688, 0.2451, 0.8232], ["N", "8f", 0.1148, 0.3519, 0.8735], ["N", "8f", 0.1767, 0.0543, 0.6827], ["H", "8f", 0.1308, 0.2317, 0.5566], ["H", "8f", 0.1372, 0.4415, 0.5699]], "relaxed_in": "r²SCAN+rVV10", "starting_structure": "a measured one from the Crystallography Open Database"}, "ground_state": {"method": "r²SCAN+rVV10", "program": "dft", "energy_above_hull_meV_per_atom": 265, "magnetic_order": "none"}, "notes_on_the_results": {"notes": ["Without the coupling, neither edge is a threefold level that lies clear of the other bands, so no split-off energy is given.", "The remaining notes are on the crystal's structure and ground state.", "Its volume ends 6% smaller than in the measured structure from which it began."]}, "run_times": {"this_property": ["r²SCAN single point, 2 runs (44 atoms): 8 s (3×3×3 k-mesh) and 17 s (105 k-points) on 16 vCPUs (AMD EPYC).", "r²SCAN single point with band energies, 3 runs (44 atoms, 3×3×3 k-mesh): from 12 s (bands at 31 k-points) to 25 s (bands at 45 k-points) on 16 vCPUs (AMD EPYC), summing to 60 s.", "r²SCAN+SOC single point with band energies (44 atoms, 3×3×3 k-mesh, with a search for the band edges over many further k-points): 33 s on 16 vCPUs (AMD EPYC).", "Together these used 31 vCPU-minutes."]}}